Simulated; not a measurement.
{"formula": "Mg2AgAu4In", "space_group": "R-3m", "property": "electric field gradients and quadrupole couplings", "method": {"name": "r²SCAN", "program": "dft", "known_error": "These runs use's own PAW data, which differ from the ground state's."}, "notes": ["The gradients are for atoms at rest. Vzz is the tensor's principal value of largest size. A coupling is the size of eQVzz/h, for the isotope's tabulated quadrupole moment Q (Stone, IAEA, INDC(NDS)-0833, 2021). A site's number counts its element's sites in the structure's order.", "Spin–orbit coupling is left out, which can move the gradients at and beside Au and In. In our tests it moved some heavy elements' by next to nothing, and Bi's in Bi₂Se₃ by over half."], "caution": "Some of these results are doubtful; see the notes after them.", "structure": {"cell": {"a": 4.663, "c": 22.957}, "sites": [["Mg", "6c", 0, 0, 0.2538], ["Ag", "3a", 0, 0, 0], ["Au", "6c", 0, 0, 0.1248], ["Au", "6c", 0, 0, 0.3755], ["In", "3b", 0, 0, 0.5]], "relaxed_in": "r²SCAN", "starting_structure": "a calculated one from the Alexandria database"}, "values": {"sites": {"Mg": {"Vzz_1e21_V_per_m2": 0.14, "asymmetry": 0.0, "isotope": "25Mg", "quadrupole_coupling_size_MHz": 0.651, "highest_NQR_line_MHz": 0.195}, "Ag": {"Vzz_1e21_V_per_m2": -0.46, "asymmetry": 0.0}, "Au1": {"Vzz_1e21_V_per_m2": -1.95, "asymmetry": 0.0, "Vzz_axis": "along c (along its bonds to Ag and Mg)", "isotope": "197Au", "quadrupole_coupling_size_MHz": 25.8, "highest_NQR_line_MHz": 12.9}, "Au2": {"Vzz_1e21_V_per_m2": 1.85, "asymmetry": 0.0, "Vzz_axis": "along c (along its bonds to In and Mg)", "isotope": "197Au", "quadrupole_coupling_size_MHz": 24.5, "highest_NQR_line_MHz": 12.3}, "In": {"Vzz_1e21_V_per_m2": null}}}, "ground_state": {"method": "r²SCAN", "program": "dft", "energy_above_hull_meV_per_atom": 20, "magnetic_order": "none"}, "notes_on_the_results": {"notes": ["In 10²¹ V/m², Vzz comes out as +0.39 (asymmetry 0.00) at In. That isn't given as a value, since it changes much with the k-points.", "At Au1, a coarser mesh of k-points changes the gradient by 11%.", "By Löwdin's projections in the DFT code, Au1's d orbitals hold 9.77 electrons, and dxy + dx²−y² − (dxz + dyz)/2 − dz² is −0.03, with z along the axis of Vzz; Au2's d orbitals hold 9.81 electrons, and dxy + dx²−y² − (dxz + dyz)/2 − dz² is +0.02, with z along the axis of Vzz. These counts move charge from anions to cations, so they compare only between sites with like neighbours, and to about 0.03 electron. A positive imbalance makes Vzz more positive, but uneven p orbitals, which aren't counted, often outweigh it.", "The gradient at Au1 and Au2 is less sure than the known error says. Those of linear gold(I) were 11 to 38% too small, and those of square-planar gold(III) up to 1.9 mm/s off, most of all where the measured one is near zero.", "At Mg and Ag, a coarser mesh of k-points may change the gradient by up to a quarter, or by 0.04 × 10²¹ V/m² where it is small."]}, "run_times": {"this_property": ["r²SCAN single point with electric field gradients (8 atoms, 2,916 k-points): 42 s on 4 vCPUs (Intel Xeon).", "r²SCAN single point with electric field gradients on a coarser k-mesh as a check (8 atoms, 1,372 k-points): 51 s on 4 vCPUs (Intel Xeon).", "r²SCAN single point (8 atoms, 784 k-points): 29 s on 4 vCPUs (AMD EPYC).", "Together these used 8.1 vCPU-minutes."]}}